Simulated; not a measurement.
{"formula": "MnFe", "space_group": "Pmmn", "property": "magnetic moments under pressure", "method": {"name": "r²SCAN, from cells of slightly less and more volume with the shape and atoms relaxed, at 0 K", "program": "dft", "known_error": "In our tests of r²SCAN on three strongly magnetic metals, the net moment's fall with pressure was within 12% of the measured one in two of them, but three times too small in YFe₂, and in 29 crystals whose d ln m/d ln V was 1 or more, another meta-GGA found no magnetic order in half, and typically differed by a factor of two in the rest."}, "notes": ["r²SCAN can give V, Cr or Mn moments that are too large, or that the real metal lacks, and may then make it far too soft. In one test, on ten metals in which a third or more of the atoms were of those elements and had at least 1 μB, three bulk moduli were 24 to 43% below the measured ones, and the rest within 18%.", "The remaining notes are on the crystal's structure and ground state.", "r²SCAN puts the magnetic metals Cr, Fe and Co too low in energy beside many of their compounds, so one that has been made can seem unstable, most of all where that element is among its competing phases.", "r²SCAN can give a metal moments that are too large, or that the real one lacks, and can choose the wrong order.", "r²SCAN's large moments on Mn made several metals' volumes over 5% too large in our tests."], "caution": "The crystal's structure or ground state is in some doubt; see the notes after the results.", "values": {"log_moment_slope_with_log_volume": 0.79, "hydrostatic_bulk_modulus_GPa": 120}, "structure": {"origin_choice": 2, "cell": {"a": 3.023, "b": 3.972, "c": 4.188}, "sites": [["Mn", "2a", 0.25, 0.25, 0.02], ["Fe", "2b", 0.25, 0.75, 0.4942]], "relaxed_in": "r²SCAN", "starting_structure": "a calculated one from the Alexandria database"}, "ground_state": {"method": "r²SCAN", "program": "dft", "energy_above_hull_meV_per_atom": 48, "magnetic_order": "antiferromagnetic"}, "notes_on_the_results": {"notes": ["With 2% less and more volume (steps of 0.02 in ln V), and the shape and atoms relaxed, in the same magnetic order, the pressure changes by +2.50 and −2.29 GPa, which is a bulk modulus of 120 GPa. Each 1% of volume changes a by 0.40%, b by 0.27% and c by 0.33%.", "The integral of the spin density's size, which is 3.19 μB per atom, changes by −1.62% when squeezed and by +1.56% when stretched, so d ln m/d ln V is 0.79.", "The remaining notes are on the crystal's structure and ground state.", "The crystal's relaxation moved far from the starting structure."]}, "run_times": {"this_property": ["r²SCAN relaxation in a fixed cell, 6 runs (8 atoms, 880 k-points, spin-polarised): from 13 s (1 step) to 25 s (4 steps) on 16 vCPUs (AMD EPYC), summing to 2.0 min."]}}